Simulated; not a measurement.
{"material": "amorphous NdScO₃ on 4H-SiC", "family": "amorphous insulators on GaN and silicon carbide", "design": {"channel": "4H-SiC", "host": "Sc", "guest": "Nd", "share": 0.5, "nitrogen": 0}, "what": "one cell of amorphous NdScO₃", "formula": "Nd20Sc20O60", "method": "Quenched from the melt with the learned potential PET-MAD, which also gave the vibrations, and relaxed with its cell in r²SCAN (our DFT code). The gap with vibrations is from one snapshot, so its difference from the gap at rest is noisy. A gap is at Γ. It passes over one filled level for every 20 anions, and up to as many empty ones that are spread over fewer than ten atoms. The optical permittivity is from r²SCAN in VASP.", "check_against_measurements": {"summary": "Barriers for holes were compared with 18 photoemission values from three groups, mostly of simple oxides on GaN. A change of insulator within one group's values was 0.63 eV off, against 1.03 eV for predicting no change, but among the metal oxides alone it was hardly better than predicting no change. Barriers for electrons failed the same check (1.6 eV off, no better than no change), and oxynitrides, the interface's own dipole and the other properties are unchecked.", "properties": {"barrier for holes": {"bar": "missed, with an error in a change of 0.63 eV, where 0.5 was allowed and predicting no change gives 1.03", "least_change_taken_as_resolved": "0.65 eV"}}, "failed": {"barrier for electrons": "an error in a change of 1.63 eV, against a bar of 0.50 and 1.60 for predicting no change"}}, "known_limit": "Against 12 measured cases on GaN and SiC, ten of this method's conduction edges were within about 0.8 eV, as often high as low. MgO's was about 3 eV too low, and that of an oxide of Al and Ti 1.5 eV too high. So a change in the barrier for electrons between insulators was no better than predicting none. Where our DFT code holds a lanthanide's 4f shell in the core, it uses pslibrary's PAW files with an added f projector. That projector was set by agreement with VASP, so a repeat in VASP isn't wholly independent.", "caveats": ["The learned potential treated Nd as La. DFT has Nd with its 4f shell in the core, so the edges leave out any 4f levels.", "By our own rule, a cell is partly crystallised if its cations' strongest Bragg peak is over half a perfect crystal's. Glassy ones have 0.15 to 0.4 of it, and some lie between.", "The hybrid's gaps of these glasses can miss those of real films by about 2 eV either way. Silica's is 9.9 eV against a measured 8.9 (Afanas'ev and Stesmans, 2000), and MgO's barriers on GaN are 2.3 eV for holes and 0.1 for electrons, against a measured 1.2 and 2.8 (Supardan and colleagues, 2019)."], "quench_ps": 13.8, "partly_crystallised": true, "density_g_cm3": 5.423, "optical_permittivity_zz": 4.2, "gap_ev": {"r2scan": 4.17, "hse06": 5.25, "dielectric_dependent_pbe0": 5.887, "dielectric_dependent_pbe0_with_vibrations": 5.545}, "cations": {"Nd": {"anions_around": 6.95, "median_bond_angstrom": 2.427}, "Sc": {"anions_around": 5.65, "median_bond_angstrom": 2.098}}, "largest_force_left_ev_angstrom": 0.038, "structure_from_learned_potential": {"lattice_angstrom": [[11.466, 0.0, 0.0], [0.0, 11.466, 0.0], [0.0, 0.0, 11.466]], "sites_fractional": [["O", 0.856, 0.7481, 0.7892], ["Sc", 0.7226, 0.7437, 0.2354], ["O", 0.1947, 0.7018, 0.0819], ["O", 0.5996, 0.9308, 0.3995], ["Nd", 0.9798, 0.9524, 0.1639], ["Sc", 0.3154, 0.0874, 0.679], ["O", 0.354, 0.5159, 0.7695], ["Sc", 0.2714, 0.0858, 0.2054], ["O", 0.6175, 0.6794, 0.383], ["O", 0.0931, 0.4298, 0.8368], ["Nd", 0.479, 0.1929, 0.013], ["O", 0.0261, 0.1408, 0.794], ["Sc", 0.5474, 0.5256, 0.4582], ["O", 0.3948, 0.818, 0.3829], ["O", 0.6023, 0.5592, 0.856], ["Nd", 0.0091, 0.6052, 0.725], ["Nd", 0.8613, 0.1717, 0.9029], ["Nd", 0.226, 0.595, 0.4641], ["O", 0.3275, 0.9092, 0.1741], ["Nd", 0.7231, 0.4008, 0.6995], ["O", 0.5544, 0.0514, 0.9013], ["O", 0.1108, 0.4613, 0.0869], ["Sc", 0.6981, 0.8412, 0.7422], ["Nd", 0.6753, 0.9487, 0.0257], ["O", 0.5678, 0.0723, 0.1722], ["O", 0.3882, 0.7338, 0.9105], ["O", 0.6221, 0.3377, 0.1123], ["O", 0.8412, 0.8356, 0.3526], ["O", 0.3951, 0.9525, 0.5809], ["Sc", 0.7225, 0.472, 0.2249], ["Sc", 0.4867, 0.9351, 0.2622], ["O", 0.8239, 0.6026, 0.2916], ["Nd", 0.0781, 0.3071, 0.2221], ["O", 0.8537, 0.3619, 0.2483], ["O", 0.9155, 0.4228, 0.6536], ["O", 0.3449, 0.3391, 0.9465], ["O", 0.5694, 0.308, 0.8579], ["O", 0.9434, 0.9562, 0.5492], ["O", 0.477, 0.1782, 0.6689], ["Sc", 0.786, 0.6752, 0.4674], ["Nd", 0.9301, 0.4449, 0.4481], ["Nd", 0.429, 0.4002, 0.2089], ["Nd", 0.3413, 0.7065, 0.2217], ["O", 0.7608, 0.2124, 0.7279], ["O", 0.8283, 0.7987, 0.0989], ["O", 0.5986, 0.4063, 0.3339], ["Sc", 0.0442, 0.082, 0.4743], ["O", 0.3854, 0.5289, 0.3474], ["Nd", 0.1767, 0.2061, 0.9325], ["Sc", 0.4155, 0.3452, 0.7646], ["O", 0.0866, 0.4885, 0.3301], ["O", 0.194, 0.0871, 0.5545], ["O", 0.6558, 0.7841, 0.9146], ["O", 0.8275, 0.0718, 0.1068], ["O", 0.0005, 0.2637, 0.021], ["O", 0.1023, 0.1075, 0.1837], ["O", 0.7385, 0.1189, 0.4205], ["Sc", 0.0308, 0.8127, 0.4474], ["Nd", 0.2506, 0.8807, 0.9833], ["O", 0.0503, 0.9434, 0.978], ["O", 0.2866, 0.2613, 0.21], ["O", 0.4339, 0.6448, 0.5507], ["Nd", 0.0021, 0.9233, 0.7825], ["O", 0.5649, 0.8017, 0.1519], ["O", 0.1842, 0.8026, 0.5438], ["Sc", 0.6527, 0.4301, 0.9645], ["O", 0.5273, 0.4382, 0.6276], ["Nd", 0.3155, 0.7969, 0.7095], ["Sc", 0.5352, 0.678, 0.9898], ["O", 0.2516, 0.9757, 0.7934], ["Sc", 0.9803, 0.43, 0.964], ["O", 0.536, 0.7731, 0.6985], ["O", 0.8097, 0.3881, 0.909], ["O", 0.7234, 0.7972, 0.5685], ["Sc", 0.6243, 0.1129, 0.7538], ["O", 0.3788, 0.0581, 0.3526], ["O", 0.9577, 0.6628, 0.5184], ["Nd", 0.0294, 0.624, 0.1804], ["O", 0.6926, 0.5822, 0.0796], ["Sc", 0.2759, 0.935, 0.4479], ["O", 0.2667, 0.2467, 0.7427], ["O", 0.6509, 0.9997, 0.626], ["O", 0.1345, 0.7492, 0.797], ["O", 0.426, 0.5648, 0.0861], ["O", 0.3052, 0.0874, 0.0292], ["Sc", 0.8065, 0.6916, 0.9565], ["Nd", 0.2582, 0.5428, 0.9467], ["Sc", 0.4958, 0.5938, 0.7137], ["Nd", 0.7338, 0.1914, 0.2393], ["O", 0.1302, 0.7264, 0.3229], ["Nd", 0.0865, 0.3033, 0.6585], ["O", 0.7287, 0.5192, 0.5208], ["O", 0.7848, 0.9832, 0.837], ["O", 0.1297, 0.4878, 0.5883], ["O", 0.0178, 0.253, 0.4477], ["Sc", 0.769, 0.9528, 0.4849], ["Nd", 0.5359, 0.1098, 0.4849], ["O", 0.9502, 0.6016, 0.9717], ["Sc", 0.5324, 0.7985, 0.5103], ["O", 0.1053, 0.9617, 0.366]]}, "structure_after_r2scan": {"lattice_angstrom": [[11.103, -0.415, -0.219], [-0.415, 11.533, 0.142], [-0.219, 0.142, 11.364]], "sites_fractional": [["O", 0.89, 0.7786, 0.7771], ["Sc", 0.7261, 0.7236, 0.2086], ["O", 0.1698, 0.7148, 0.0742], ["O", 0.6006, 0.9206, 0.3901], ["Nd", 0.963, 0.9506, 0.159], ["Sc", 0.3371, 0.1008, 0.6776], ["O", 0.4334, 0.5648, 0.8525], ["Sc", 0.2678, 0.0746, 0.2215], ["O", 0.596, 0.6664, 0.3908], ["O", 0.1099, 0.4114, 0.8494], ["Nd", 0.4872, 0.1939, 0.0108], ["O", 0.0383, 0.1366, 0.7766], ["Sc", 0.5124, 0.5183, 0.4656], ["O", 0.3765, 0.8103, 0.3936], ["O", 0.7057, 0.5471, 0.8217], ["Nd", 0.0064, 0.602, 0.7223], ["Nd", 0.8784, 0.1396, 0.9031], ["Nd", 0.2186, 0.6132, 0.4713], ["O", 0.3267, 0.9058, 0.1706], ["Nd", 0.7105, 0.3829, 0.6973], ["O", 0.5209, 0.0592, 0.878], ["O", 0.1013, 0.469, 0.0976], ["Sc", 0.7243, 0.8495, 0.7221], ["Nd", 0.6286, 0.9341, 0.992], ["O", 0.571, 0.0627, 0.1515], ["O", 0.4088, 0.7935, 0.9332], ["O", 0.6124, 0.3343, 0.1211], ["O", 0.846, 0.8293, 0.3352], ["O", 0.4069, 0.9618, 0.5862], ["Sc", 0.6948, 0.4517, 0.2424], ["Sc", 0.4934, 0.9331, 0.249], ["O", 0.8126, 0.593, 0.2947], ["Nd", 0.0644, 0.3167, 0.2393], ["O", 0.8417, 0.3613, 0.2657], ["O", 0.9161, 0.4164, 0.6619], ["O", 0.3491, 0.3466, 0.9768], ["O", 0.5669, 0.3305, 0.8652], ["O", 0.9571, 0.9649, 0.5191], ["O", 0.5072, 0.183, 0.6417], ["Sc", 0.7709, 0.6601, 0.4596], ["Nd", 0.9226, 0.4443, 0.4547], ["Nd", 0.395, 0.4042, 0.2021], ["Nd", 0.3162, 0.7103, 0.2239], ["O", 0.7647, 0.2051, 0.7458], ["O", 0.8557, 0.7659, 0.0921], ["O", 0.5536, 0.401, 0.3416], ["Sc", 0.0474, 0.1, 0.4323], ["O", 0.355, 0.5299, 0.3522], ["Nd", 0.1816, 0.2071, 0.9362], ["Sc", 0.4133, 0.3839, 0.8011], ["O", 0.0758, 0.5003, 0.3361], ["O", 0.1912, 0.0819, 0.5621], ["O", 0.6557, 0.7548, 0.9021], ["O", 0.8039, 0.0377, 0.0743], ["O", 0.0179, 0.2477, 0.0386], ["O", 0.9629, 0.1236, 0.2676], ["O", 0.7434, 0.1167, 0.3985], ["Sc", 0.0169, 0.8079, 0.4364], ["Nd", 0.2396, 0.8947, 0.9842], ["O", 0.062, 0.9929, 0.9936], ["O", 0.2539, 0.2484, 0.2335], ["O", 0.4218, 0.6461, 0.5716], ["Nd", 0.0591, 0.9521, 0.7073], ["O", 0.5653, 0.7938, 0.1489], ["O", 0.1666, 0.8207, 0.557], ["Sc", 0.6771, 0.4312, 0.9711], ["O", 0.5104, 0.4537, 0.6524], ["Nd", 0.3466, 0.8015, 0.7263], ["Sc", 0.5161, 0.6732, 0.0008], ["O", 0.2551, 0.9733, 0.7849], ["Sc", 0.9832, 0.4091, 0.9667], ["O", 0.5524, 0.7842, 0.6935], ["O", 0.8113, 0.3365, 0.9517], ["O", 0.734, 0.7918, 0.5543], ["Sc", 0.6308, 0.0918, 0.7396], ["O", 0.3939, 0.0538, 0.3449], ["O", 0.954, 0.6566, 0.5159], ["Nd", 0.0078, 0.6212, 0.1776], ["O", 0.6679, 0.5729, 0.0926], ["Sc", 0.2789, 0.937, 0.4571], ["O", 0.2884, 0.2537, 0.7507], ["O", 0.6783, 0.9955, 0.6058], ["O", 0.177, 0.7039, 0.805], ["O", 0.39, 0.5796, 0.0978], ["O", 0.3041, 0.0952, 0.0459], ["Sc", 0.8207, 0.6929, 0.9232], ["Nd", 0.2316, 0.5674, 0.9507], ["Sc", 0.5506, 0.6092, 0.7304], ["Nd", 0.7624, 0.1749, 0.2122], ["O", 0.1158, 0.7379, 0.3176], ["Nd", 0.0962, 0.3088, 0.6602], ["O", 0.7167, 0.5016, 0.5182], ["O", 0.7487, 0.9821, 0.8347], ["O", 0.1418, 0.5015, 0.609], ["O", 0.0351, 0.2716, 0.4618], ["Sc", 0.7734, 0.9504, 0.4597], ["Nd", 0.5541, 0.1071, 0.47], ["O", 0.9459, 0.578, 0.9406], ["Sc", 0.5308, 0.7899, 0.502], ["O", 0.1408, 0.9891, 0.3309]]}, "run_times": ["r²SCAN and HSE06 on the channel's crystal in our DFT code (8 atoms): 8 s on 16 vCPUs (Intel Xeon).", "melt, quench and vibrations of the glass with PET-MAD, 6 runs (100 atoms): 2,525 to 7,124 s each on 4 vCPUs (AMD EPYC).", "r²SCAN relaxation of the glass in our DFT code, 6 runs (100 atoms): 123 to 867 s each on 16 vCPUs (AMD EPYC, Intel Xeon).", "levels of the glass in our DFT code, once with HSE06 and twice with dielectric-dependent PBE0, 6 runs (100 atoms): 252 to 1,923 s each on 16 vCPUs (AMD EPYC).", "melt and quench of the insulator on the channel with PET-MAD, 10 runs (275 atoms): 796 to 2,896 s each on 16 vCPUs (AMD EPYC, Intel Xeon).", "r²SCAN relaxation of the stack in our DFT code, 10 runs (371 atoms): 306 to 599 s each on 16 vCPUs (Intel Xeon)."]}